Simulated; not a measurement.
{"film": "amorphous In–Ga oxide (In:Ga = 3:1)", "defect": "none", "method": "Plane-wave PAW DFT in VASP 6.6.1, with the potentials In_d, Ga_d_GW, Zn, O and H, at 450 eV, in a periodic amorphous cell of about 72 metal atoms, made self-consistent at the one k-point (¼, ¼, ¼). Each run begins with a rough one in PBEsol, which in a charged cell gives a BRMIX warning, as it starts from neutral atoms. Every run is a single point at a structure that r²SCAN relaxed in our DFT code, in a cell that a learned potential had quenched. r²SCAN and LAK are meta-GGAs, and HSE06 is a screened hybrid. A quadrupole coupling, as NMR sees it, is C_Q = eQV_zz/h, where V_zz is the largest principal value in size of the electric field gradient at the nucleus, with the atoms at rest and no spin. η is that tensor's asymmetry, from 0 to 1, and near 1 the sign of C_Q means little. Q is 2.85783 for ²H, −25.58 for ¹⁷O, 772 for ¹¹⁵In, 107 for ⁷¹Ga and 122 for ⁶⁷Zn, in mb (Pyykkö, Mol. Phys. 116, 1328, 2018), the last good to 8%. The cores are frozen, so their polarisation is left out. Semicore r²SCAN frees the s and p shells under the metals' d shells, with their _sv_GW potentials at 520 eV. In, Ga and Zn count as bonded to O within 2.65, 2.35 and 2.5 Å, and to H within 2.45, 2.2 and 2.25, and H to O within 1.3.", "film's_making": "The film is modelled by 8 cubic, periodic and stoichiometric cells of 180 atoms, with no surface and no hydrogen of their own. A learned potential cooled each from a melt, at 10 K/ps from 1,900 to 700 K, at no pressure. r²SCAN relaxed the cells to zero pressure, though a cube keeps a shear stress of about 1 GPa, and aged them: it put a vacancy (neutral, and +2) or a proton at each O, or a hydride beside each metal atom, relaxed, undid that and relaxed again, and kept any form that was over 0.04 eV lower with no O–O or metal–metal bond. A wider search can still find lower ones. A sputtered or ALD film isn't made so, and its structure may differ.", "known_errors": "Against PySCF's r²SCAN with all electrons in 11 small molecules, the gradients at In, Ga and Zn were on average 10 to 12% too small with the usual potentials, and 2 to 4% with semicore ones, which free the next s and p shells. With either they were about 4% too small at O, and 3% too large at H. In four cells of amorphous InGaZnO₄, semicore potentials raised In's by 10%, Ga's by 9% and Zn's by 4%. No value here is corrected for that. In five defects' cells with the usual potentials, a cutoff of 600 eV or four k-points moved an element's in r²SCAN by under 1% on average. No larger cell was tried, and no second code has repeated a film.", "lab_check": "Against seven measured couplings of Zn, Ga and O in crystalline oxides and hydroxides, r²SCAN's median miss was 20%, which misses our bar of 15%, LAK's 20% and HSE06's 18%. r²SCAN's were 20 to 26% too small at three Ga, 43% at the one Zn, and up to 17% too large at three O. With semicore potentials, which we tried afterwards, its median miss was 18%. We found none at In or H, or in a film.", "series": "Quadrupole couplings: perfect cells of amorphous In–Ga oxide (In:Ga = 3:1)", "cell": {"name": "cell 1", "atoms": "In54 Ga18 O108", "side_Å": 13.27, "film's_density_g/cm³": 6.51}, "¹¹⁵In": {"columns": "the atom (and its neighbours), its shortest and longest bonds in Å, C_Q in MHz in r²SCAN, LAK, HSE06 and semicore r²SCAN, and η in r²SCAN", "rows": ["0 (5 O) 2.02 2.31 180 178 190 191 0.82", "1 (6 O) 2.14 2.34 -140 -137 -148 -144 0.64", "2 (6 O) 2.09 2.55 329 327 345 352 0.70", "3 (6 O) 2.04 2.29 -209 -208 -218 -212 0.34", "4 (6 O) 2.07 2.65 -223 -222 -233 -240 0.08", "5 (5 O) 2.02 2.34 -171 -169 -182 -189 0.60", "6 (5 O) 2.08 2.55 -286 -284 -304 -311 0.56", "7 (5 O) 2.04 2.13 269 266 279 299 0.34", "8 (5 O) 2.08 2.22 -256 -253 -272 -283 0.81", "9 (6 O) 2.12 2.30 -120 -119 -125 -121 0.30", "10 (6 O) 2.07 2.39 -255 -254 -267 -265 0.65", "11 (6 O) 2.05 2.44 -292 -289 -308 -308 0.41", "12 (5 O) 2.05 2.23 -120 118 -127 -147 0.98", "13 (6 O) 2.15 2.33 153 152 163 171 0.29", "14 (5 O) 2.13 2.20 163 159 170 186 0.62", "15 (5 O) 2.09 2.27 -179 -177 -188 -198 0.88", "16 (5 O) 2.08 2.24 -231 -227 -242 -256 0.55", "17 (6 O) 2.09 2.40 155 152 161 168 0.41", "18 (6 O) 2.04 2.36 -319 -317 -337 -341 0.79", "19 (6 O) 2.15 2.47 203 199 214 231 0.18", "20 (6 O) 2.12 2.31 -99 -98 -104 -120 0.37", "21 (5 O) 2.05 2.14 -60 -59 -64 -69 0.72", "22 (7 O) 2.11 2.60 -159 -159 -167 -174 0.79", "23 (5 O) 2.04 2.22 -203 -202 -214 -219 0.60", "24 (6 O) 2.09 2.28 -133 -134 -142 -149 0.94", "25 (5 O) 2.04 2.25 241 238 251 257 0.27", "26 (6 O) 2.05 2.31 -243 -241 -256 -261 0.40", "27 (6 O) 2.11 2.43 -187 -185 -196 210 0.98", "28 (6 O) 2.09 2.30 122 119 128 132 0.32", "29 (5 O) 2.14 2.18 227 224 240 253 0.50", "30 (5 O) 2.02 2.35 -202 -200 -213 -208 0.76", "31 (6 O) 2.09 2.21 137 135 144 159 0.40", "32 (6 O) 2.07 2.59 289 286 302 319 0.38", "33 (6 O) 2.07 2.35 233 233 243 243 0.74", "34 (5 O) 2.09 2.25 175 172 186 187 0.62", "35 (6 O) 2.09 2.33 220 219 230 245 0.97", "36 (6 O) 2.11 2.51 253 251 265 271 0.75", "37 (5 O) 2.08 2.19 -157 -155 -167 -173 0.58", "38 (6 O) 2.09 2.39 297 292 313 332 0.31", "39 (5 O) 2.06 2.21 -224 -222 -235 -240 0.89", "40 (6 O) 2.10 2.31 -174 -173 -182 -183 0.69", "41 (6 O) 2.07 2.54 -204 -203 -213 -216 0.91", "42 (6 O) 2.08 2.53 271 269 284 283 0.41", "43 (6 O) 2.14 2.25 166 164 177 185 0.48", "44 (4 O) 2.06 2.13 -185 -181 -196 -199 0.73", "45 (5 O) 2.07 2.13 -73 -72 -75 -79 0.80", "46 (6 O) 2.02 2.36 248 246 259 260 0.92", "47 (6 O) 2.03 2.33 198 197 208 213 0.81", "48 (6 O) 2.12 2.23 -31 -32 -32 -23 0.29", "49 (4 O) 2.02 2.09 -291 -288 -310 -318 0.34", "50 (5 O) 2.04 2.25 222 220 233 243 0.97", "51 (6 O) 2.13 2.38 -227 -226 -240 -245 0.49", "52 (5 O) 2.08 2.29 -139 -138 -147 -154 0.56", "53 (6 O) 2.06 2.25 173 171 181 -175 0.92"], "mean_size_of_C_Q_MHz": {"all": {"r²SCAN": 198, "LAK": 196, "HSE06": 209, "semicore r²SCAN": 215}, "the 20 with 5 O": {"r²SCAN": 189, "LAK": 187, "HSE06": 199, "semicore r²SCAN": 207}, "the 31 with 6 O": {"r²SCAN": 203, "LAK": 202, "HSE06": 213, "semicore r²SCAN": 219}}}, "⁷¹Ga": {"columns": "the atom (and its neighbours), its shortest and longest bonds in Å, C_Q in MHz in r²SCAN, LAK, HSE06 and semicore r²SCAN, and η in r²SCAN", "rows": ["54 (4 O) 1.81 1.91 -14.1 -14.2 -14.9 -15.8 0.60", "55 (4 O) 1.83 1.90 35.2 35.2 36.3 38.2 0.18", "56 (4 O) 1.83 1.91 13.6 13.8 14.1 14.8 0.66", "57 (4 O) 1.81 1.89 19.0 18.9 19.6 21.2 0.56", "58 (5 O) 1.87 2.02 16.4 16.5 17.0 18.0 0.73", "59 (4 O) 1.82 1.98 21.1 21.2 22.1 23.0 0.89", "60 (5 O) 1.87 2.12 -14.2 -14.3 -14.5 -15.5 0.58", "61 (5 O) 1.89 2.00 24.3 24.6 25.0 25.8 0.92", "62 (5 O) 1.86 2.04 10.2 10.3 10.6 11.4 0.50", "63 (5 O) 1.88 2.12 -17.8 -17.9 -18.3 -19.5 0.83", "64 (4 O) 1.82 1.92 17.6 17.7 18.4 19.0 0.64", "65 (5 O) 1.81 2.12 -19.5 -19.6 -20.1 -21.1 0.90", "66 (5 O) 1.92 2.04 15.9 16.0 16.3 17.8 0.07", "67 (5 O) 1.87 2.15 -9.5 -9.6 -9.9 -10.0 0.51", "68 (4 O) 1.83 1.87 23.6 23.5 24.7 25.1 0.80", "69 (5 O) 1.87 2.26 -7.2 -7.3 -7.5 -7.6 0.57", "70 (4 O) 1.81 1.89 -20.0 -20.1 -20.8 -21.8 0.44", "71 (5 O) 1.85 2.07 -16.5 -16.5 -17.2 -17.9 0.85"], "mean_size_of_C_Q_MHz": {"all": {"r²SCAN": 17.5, "LAK": 17.6, "HSE06": 18.2, "semicore r²SCAN": 19.1}, "the 8 with 4 O": {"r²SCAN": 20.5, "LAK": 20.6, "HSE06": 21.3, "semicore r²SCAN": 22.4}, "the 10 with 5 O": {"r²SCAN": 15.1, "LAK": 15.2, "HSE06": 15.7, "semicore r²SCAN": 16.5}}}, "¹⁷O": {"columns": "the atom (and its neighbours), its shortest and longest bonds in Å, C_Q in MHz in r²SCAN, LAK, HSE06 and semicore r²SCAN, and η in r²SCAN", "rows": ["72 (In4) 2.13 2.53 2.51 2.35 2.63 2.50 0.80", "73 (In4) 2.12 2.26 0.91 0.80 1.02 0.91 0.54", "74 (In2Ga) 1.90 2.05 5.86 5.51 6.12 5.85 0.02", "75 (In2Ga) 1.85 2.18 5.53 5.24 5.74 5.52 0.66", "76 (In2Ga) 1.81 2.18 4.64 -4.24 4.94 4.63 0.97", "77 (In2Ga2) 1.90 2.19 2.35 2.24 2.45 2.34 0.33", "78 (In3Ga) 1.83 2.55 2.08 1.97 2.15 2.09 0.64", "79 (In2Ga2) 2.04 2.22 1.45 1.30 1.61 1.44 0.85", "80 (In3) 2.09 2.15 5.33 4.90 5.65 5.32 0.43", "81 (In2Ga) 1.85 2.17 4.27 4.02 4.43 4.28 0.28", "82 (In4) 2.09 2.39 3.03 2.88 3.17 3.03 0.48", "83 (In4) 2.16 2.27 1.25 1.13 1.32 1.24 0.92", "84 (In3Ga) 1.92 2.39 4.30 4.06 4.47 4.28 0.47", "85 (In3) 2.10 2.16 5.18 4.88 5.45 5.17 0.43", "86 (In2Ga) 1.84 2.38 5.21 4.85 5.42 5.22 0.23", "87 (In3Ga) 1.85 2.35 -3.24 -3.07 -3.30 -3.24 0.60", "88 (In3Ga) 1.98 2.54 2.31 2.18 2.41 2.31 0.65", "89 (In4) 2.22 2.31 1.38 1.31 1.47 1.39 0.13", "90 (In3Ga) 1.86 2.33 -3.19 -3.01 -3.31 -3.19 0.04", "91 (In3Ga) 2.02 2.13 0.43 0.53 0.37 0.43 0.83", "92 (In3Ga) 1.99 2.21 -2.03 -1.91 -2.11 -2.02 0.86", "93 (In4) 2.18 2.34 2.59 2.19 2.86 2.59 0.55", "94 (In4) 2.12 2.35 -1.87 1.74 -1.97 1.86 1.00", "95 (In3Ga) 2.02 2.36 -2.52 -2.46 -2.58 -2.50 0.03", "96 (In4) 2.10 2.43 3.04 2.83 3.17 3.01 0.90", "97 (In2Ga) 1.91 2.19 -3.94 -3.72 -4.11 -3.92 0.90", "98 (In2Ga) 1.84 2.17 5.01 4.58 5.29 5.01 0.54", "99 (In4) 2.12 2.34 2.06 1.98 2.13 2.04 0.52", "100 (In2Ga) 1.87 2.12 3.83 3.51 4.06 3.83 0.58", "101 (In4) 2.12 2.25 1.53 1.43 1.61 1.52 0.68", "102 (In2Ga2) 1.89 2.45 3.11 2.98 3.19 3.11 0.78", "103 (In3Ga) 1.92 2.33 0.97 0.87 1.06 0.97 0.65", "104 (In2Ga) 1.81 2.09 5.65 5.28 5.90 5.66 0.30", "105 (In4) 2.10 2.47 0.94 0.86 1.01 0.93 0.63", "106 (In4) 2.07 2.21 1.98 1.82 2.08 1.96 0.54", "107 (In3Ga) 1.89 2.27 2.92 2.79 2.96 2.91 0.71", "108 (In3) 2.06 2.10 6.05 5.68 6.31 6.03 0.54", "109 (In2Ga) 1.83 2.17 5.03 4.72 5.23 5.03 0.60", "110 (In4) 2.13 2.40 2.30 2.16 2.43 2.28 0.98", "111 (In3Ga) 2.10 2.27 2.06 1.95 2.17 2.05 0.85", "112 (In2Ga) 1.81 2.13 5.08 4.68 5.31 5.09 0.76", "113 (In4) 2.09 2.31 2.16 2.03 2.26 2.16 0.73", "114 (In4) 2.18 2.33 1.41 1.44 1.42 1.39 0.70", "115 (InGa2) 1.92 2.11 3.99 3.78 4.14 3.98 0.74", "116 (In4) 2.13 2.18 -2.06 -1.93 -2.17 -2.05 0.92", "117 (In2Ga2) 1.88 2.44 -2.28 -2.13 -2.42 -2.29 0.79", "118 (In3) 2.02 2.21 5.10 4.78 5.34 5.09 0.39", "119 (In2Ga) 1.89 2.15 3.83 3.57 4.03 3.82 0.48", "120 (In4) 2.08 2.65 2.86 2.67 3.07 2.86 0.89", "121 (In2Ga) 1.87 2.12 5.58 5.26 5.81 5.58 0.16", "122 (In4) 2.11 2.26 -2.80 -2.71 -2.88 -2.76 0.84", "123 (In4) 2.14 2.24 2.20 2.07 2.28 2.18 0.44", "124 (In3Ga) 1.91 2.36 3.60 3.36 3.83 3.61 0.58", "125 (In2Ga) 1.83 2.19 4.88 4.61 5.07 4.88 0.39", "126 (Ga3) 1.87 1.98 3.72 3.46 3.92 3.75 0.48", "127 (Ga3) 1.89 2.04 3.25 3.04 3.41 3.26 0.13", "128 (In4) 2.11 2.32 -3.59 -3.42 -3.74 -3.56 0.18", "129 (InGa2) 1.83 2.22 6.25 5.89 6.49 6.27 0.30", "130 (In2Ga) 1.94 2.14 2.94 2.64 3.19 2.96 0.46", "131 (In2Ga) 1.85 2.21 4.38 4.04 4.61 4.38 0.08", "132 (In2Ga) 1.86 2.20 5.21 4.79 5.50 5.22 0.38", "133 (In2Ga2) 1.88 2.31 2.60 2.45 2.72 2.60 0.32", "134 (In4) 2.07 2.33 2.33 2.14 2.47 2.31 0.56", "135 (In4) 2.07 2.60 4.01 3.72 4.21 3.98 0.19", "136 (In4) 2.14 2.35 -2.02 -1.94 -2.11 -2.03 0.69", "137 (In4) 2.19 2.36 -1.77 -1.63 -1.90 -1.76 0.73", "138 (In4) 2.13 2.59 3.94 3.66 4.12 3.92 0.75", "139 (Ga4) 1.91 2.05 2.63 2.54 2.68 2.65 0.30", "140 (In2Ga) 1.83 2.31 4.75 4.41 4.95 4.76 0.84", "141 (In3) 2.02 2.18 4.58 4.16 4.89 4.58 0.29", "142 (InGa2) 1.87 2.35 4.56 4.24 4.82 4.59 0.49", "143 (InGa2) 1.90 2.12 4.69 4.43 4.90 4.70 0.49", "144 (In2Ga) 1.82 2.15 -4.32 -4.04 4.54 -4.32 0.98", "145 (In2Ga) 1.84 2.13 3.92 3.64 4.13 3.92 0.17", "146 (In2Ga) 1.82 2.18 4.46 4.22 4.65 4.46 0.71", "147 (In3Ga) 1.93 2.30 2.58 2.52 2.64 2.58 0.49", "148 (InGa2) 1.93 2.13 5.32 4.92 5.55 5.32 0.61", "149 (In3Ga) 2.09 2.13 1.71 1.61 1.83 1.71 0.45", "150 (In4) 2.07 2.30 3.27 3.16 3.34 3.25 0.48", "151 (In3) 2.10 2.27 4.91 4.62 5.12 4.92 0.70", "152 (In4) 2.08 2.29 2.18 2.08 2.26 2.16 0.86", "153 (In3Ga) 1.87 2.51 -3.27 -3.16 -3.34 -3.26 0.45", "154 (In3) 2.04 2.04 4.75 4.36 5.01 4.74 0.56", "155 (In2Ga2) 1.91 2.27 -2.16 -2.00 -2.26 -2.16 0.52", "156 (In4) 2.13 2.32 -2.02 -1.91 -2.12 -2.00 0.36", "157 (In4) 2.09 2.31 2.26 2.12 2.36 2.22 0.94", "158 (In4) 2.15 2.38 1.82 1.73 1.85 1.79 0.57", "159 (InGa2) 1.86 2.14 4.52 4.21 4.72 4.53 0.35", "160 (In4) 2.12 2.28 -2.23 -2.06 -2.40 -2.24 0.55", "161 (In3) 2.04 2.21 -1.81 1.63 -1.97 -1.81 0.86", "162 (In3) 2.05 2.18 5.97 5.52 6.27 5.96 0.40", "163 (In2Ga) 1.91 2.15 -4.25 -3.96 -4.47 -4.25 0.88", "164 (InGa2) 1.86 2.25 -3.92 -3.69 -4.04 -3.93 0.44", "165 (In3) 2.08 2.24 -3.90 -3.70 -4.14 -3.88 0.58", "166 (In3) 2.02 2.08 5.36 4.89 5.68 5.36 0.18", "167 (In3Ga) 2.00 2.18 -1.65 -1.63 -1.66 -1.63 0.77", "168 (In2Ga2) 1.99 2.22 2.22 2.04 2.36 2.23 0.77", "169 (In4) 2.06 2.20 -1.27 -1.26 1.29 -1.27 0.93", "170 (In2Ga) 1.85 2.14 6.09 5.63 6.35 6.09 0.28", "171 (In3) 2.05 2.15 3.26 3.01 3.49 3.24 0.07", "172 (In3) 2.03 2.10 3.48 3.09 3.75 3.48 0.62", "173 (In2Ga) 1.83 2.18 4.51 4.20 4.72 4.52 0.53", "174 (In3Ga) 1.81 2.55 4.03 3.78 4.22 4.03 0.70", "175 (In2Ga) 1.83 2.09 5.37 4.97 5.60 5.36 0.29", "176 (In3) 2.02 2.09 4.48 4.05 4.82 4.48 0.51", "177 (In3Ga) 1.86 2.55 3.45 3.24 3.60 3.45 0.62", "178 (In2Ga) 1.92 2.11 6.25 5.85 6.48 6.25 0.28", "179 (In4) 2.08 2.28 1.62 1.67 1.59 1.62 0.63"], "mean_size_of_C_Q_MHz": {"all": {"r²SCAN": 3.4, "LAK": 3.18, "HSE06": 3.56, "semicore r²SCAN": 3.4}, "the 49 with 3 metals": {"r²SCAN": 4.68, "LAK": 4.35, "HSE06": 4.91, "semicore r²SCAN": 4.68}, "the 59 with 4 metals": {"r²SCAN": 2.34, "LAK": 2.21, "HSE06": 2.45, "semicore r²SCAN": 2.34}}}, "run_times": ["r²SCAN ground state, with core levels and field gradients, in VASP (180 atoms): 640 s on 16 vCPUs (Intel Xeon).", "LAK ground state, with core levels and field gradients, in VASP (180 atoms): 821 s on 16 vCPUs (Intel Xeon).", "HSE06 ground state, with core levels and field gradients, in VASP (180 atoms): 3,583 s on 16 vCPUs (AMD EPYC).", "semicore r²SCAN ground state, with core levels and field gradients, in VASP (180 atoms): 1,991 s on 16 vCPUs (Intel Xeon)."]}